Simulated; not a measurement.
{"formula": "NaMgCoH6", "space_group": "F-43m", "property": "refractive index and optical absorption", "method": {"name": "r²SCAN by independent particles, moved to HSE06's gap, without excitons, local fields, phonons or spin–orbit coupling", "program": "dft"}, "notes": ["The onsets share the error of HSE06's gap. In our tests on eight compounds of Cr, Fe, Co or Ni without moments, HSE06's gap was always wider than the measured one, by 0.5 to 2.3 eV, about as much as it lay above plain r²SCAN's.", "The remaining notes are on the crystal's structure and ground state.", "The gap in r²SCAN is typically 20 to 30% too narrow, by our tests."], "caution": "Some of these results are doubtful; see the notes after them.", "values": {"refractive_index_at_long_wavelengths": 1.92, "electronic_permittivity": 3.69, "refractive_index_at_589_nm": 1.96, "abbe_number": 35, "onset_of_direct_absorption_at_1_per_μm_eV": 5.19, "onset_above_band_gap_eV": 0.74, "onset_of_direct_absorption_at_10_per_μm_eV": 6.8, "direct_absorption_at_589_nm_per_μm": 0, "efficiency_of_an_ideal_solar_cell_0.5_μm_thick_by_direct_absorption_percent": 0.0}, "structure": {"cell": {"a": 6.561}, "sites": [["Na", "4a", 0, 0, 0], ["Mg", "4b", 0.5, 0.5, 0.5], ["Co", "4c", 0.25, 0.25, 0.25], ["H", "24g", 0.0189, 0.25, 0.25]], "relaxed_in": "r²SCAN", "starting_structure": "a calculated one, made by putting other elements into a structure from the Materials Project or the Crystallography Open Database and relaxing it with the learned potential PET-OMat"}, "ground_state": {"method": "r²SCAN", "program": "dft", "energy_above_hull_meV_per_atom": 0, "magnetic_order": "none"}, "notes_on_the_results": {"notes": ["The shift to HSE06's gap, of 1.94 eV, is probably set by d or f levels. It would then be false for the other transitions, and this spectrum far from the real one.", "Every transition is moved up by 1.94 eV, which makes the least direct gap 4.66 eV, as in HSE06. The band gap in HSE06 is 4.45 eV, and without phonons nothing is absorbed between the two.", "The transition across r²SCAN's least direct gap, at X, is weak: its Kane energy 2|p|²/m is 0.01 eV, as a mean over polarisations. That is summed over the 2 transitions within about 0.03 eV of the lowest. The first transition at that point whose mean Kane energy is 1 eV or more lies 2.26 eV higher.", "Direct absorption that is under 1 per μm, but can still matter in a thick piece, begins at the least direct gap of 4.66 eV.", "Up to 12 eV, the mean ε₂, smoothed by 0.1 eV, has peaks of 0.57 at 5.9 eV, 9.3 at 7.1 eV, 5.6 at 9.6 eV and 4.5 at 10.7 eV.", "If this gap lies between the filled and the empty d levels of Co, HSE06 may overstate it, since in pyrite it sets such levels over 1 eV farther apart than GW does (Zhang and Jiang, 2021, Front. Chem. 9, 747972). The onsets would then be too high, and the index too low."], "on_the_method": {"known_error": "In our test on pyrite, in which so large a shift was set by d levels, this method put the edge of absorption over 1 eV too high."}}, "run_times": {"this_property": ["HSE06 single point with band energies (9 atoms, 5×5×5 k-mesh, bands at 3 k-points): 10 s on 16 vCPUs (AMD EPYC).", "r²SCAN single point with independent-particle optics (9 atoms, 6×6×6 k-mesh, 46 bands, k·p interpolation between the k-points): 17 s on 4 vCPUs (AMD EPYC).", "r²SCAN single point with independent-particle optics (9 atoms, 6×6×6 k-mesh, 1 k-point for the optics, 18 empty bands): 5 s on 4 vCPUs (AMD EPYC).", "Together these used 4.1 vCPU-minutes."]}}